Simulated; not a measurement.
{"formula": "CaWO4", "space_group": "I4_1/a", "property": "point defect", "of": {"defect": "F on O's site"}, "method": {"name": "HSE06 supercell at one k-point, with the atoms held where r²SCAN left them after a search in PBEsol, and corrected for its size, with a higher spin's energy counted from its closed shell's by a second code", "program": "VASP 6.6.1, with our DFT code for the band gap and the permittivities, our DFT code for the energy of a higher spin against its closed shell, and pydefect 0.10.1 for the correction", "known_error": "Twenty donors' levels were 0.13 eV from measured ones on average, but the eight deeper than 0.1 eV were 0.3 off and the worst 1.2. None of those checks against measurement had a state whose energy was counted from its closed shell's by a second code, as one is here."}, "notes": ["Charges from +1 to −1 were calculated, in a supercell of 60 atoms whose images lie 10.0 Å apart. There, at one mean-value k-point, away from Γ, VASP relaxed eight defect structures with PBEsol, and then, with r²SCAN, the best at each charge that the defect held. A relaxation stops, often at its first step in the second functional, once it is predicted to gain under 4 meV more in the first or 8 meV in the second, and that gain is counted. One that runs out of steps may have up to 50 meV left. The size correction (after Kumagai and Oba) uses a static permittivity of 9.3 to 10.9 by axis.", "In such a compound of W, HSE06's gap may be too wide as well as too narrow, and the levels' depths err with it.", "The remaining notes are on the crystal's structure and ground state.", "In a wide-gap oxide of Ti, V, Nb, Ta, Mo or W, the gap in r²SCAN is typically 0 to 15% below the measured edge of absorption, by our tests."], "caution": "Some of these results are doubtful; see the notes after them.", "values": {"host_band_gap_eV": 5.69, "stable_charges": null, "transition_levels": [{"charges": "+1/0", "above_valence_band_eV": 4.08, "below_conduction_band_eV": 1.61}, {"charges": "0/-1", "above_valence_band_eV": null, "below_conduction_band_eV": null}]}, "structure": {"origin_choice": 2, "cell": {"a": 5.243, "c": 11.342}, "sites": [["Ca", "4a", 0, 0.25, 0.125], ["W", "4b", 0, 0.25, 0.625], ["O", "16f", 0.1533, 0.0086, 0.711]], "relaxed_in": "r²SCAN", "starting_structure": "a measured one from the Crystallography Open Database"}, "ground_state": {"method": "r²SCAN", "program": "our DFT code", "energy_above_hull_meV_per_atom": 0, "magnetic_order": "none"}, "notes_on_the_results": {"notes": ["VASP then ran HSE06 on three of the defect's structures and on the perfect cell, with the atoms held. Those are the states that were stable in r²SCAN or might become so, and the hybrid hasn't tested any other charge. The valence-band top is the perfect cell's highest level, moved by r²SCAN's step from its k-point to the true top, and the gap of 5.7 eV is HSE06's by our DFT code. These values leave out spin–orbit coupling, which narrows the ground state's gap by 0.04 eV.", "The study in r²SCAN has these doubts. At a charge of −1, but for the move of the conduction-band bottom to HSE06's, electrons are bound hardly more deeply than in the perfect crystal, if at all, and may lie on the host. So that charge isn't counted. Whether a charge more negative than 0 is stable isn't known, since that turns on an energy that this method can't give. The hybrid ran only on its structures, so a level beside a charge of −1 isn't settled here either.", "As the Fermi level rises through the gap, the defect's charge seems to go from +1 to 0, then −1. (+1/0) lies 4.08 eV above the valence-band top and 1.61 eV below the conduction-band bottom. (0/−1) isn't settled, and came out 5.41 eV above the valence-band top and 0.28 eV below the conduction-band bottom.", "At a charge of +1, it has 1 W at 1.95 Å and 2 Ca at 2.43 to 2.47 Å, where O had 1 W at 1.79 Å and 2 Ca at 2.44 to 2.47 Å. At a charge of 0, with one unpaired electron and 83% of the atoms' spin on one W, it has 1 W at 2.01 Å and 2 Ca at 2.31 to 2.47 Å, where O had 1 W at 1.79 Å and 2 Ca at 2.44 to 2.47 Å, and lies 0.3 Å off the site. At a charge of −1, with two unpaired electrons and 71% of the atoms' spin on two W, it has 1 W at 2.01 Å and 2 Ca at 2.29 to 2.46 Å, where O had 1 W at 1.79 Å and 2 Ca at 2.44 to 2.47 Å, and lies 0.3 Å off the site.", "Where a closed shell's last filled and first empty orbitals lay close in energy and were at least partly localised, our DFT code relaxed it in r²SCAN both without spin and as a triplet. For the charge of −1, where they lay 0.50 eV apart, the triplet was then relaxed in VASP too, and there it lies 0.20 eV lower than the closed shell, and so takes its place. Our DFT code then ran HSE06 on both spins, each held at its own structure in r²SCAN. The higher spin's energy is VASP's for the closed shell plus our DFT code's difference, and its atoms' spins are our DFT code's, by Hirshfeld's partition. In HSE06 the triplet at −1 is 0.25 eV lower than the closed shell, and takes its place. No state with opposed spins and no net moment was sought.", "At a charge of −1, HSE06 leaves a force of 0.9 eV/Å, net of any in the perfect cell, on an atom, so that state might gain up to some tenths of an eV by relaxing.", "Each charge's spin was chosen in PBEsol, unless a triplet was run as above, and at a k-point that splits degenerate levels, so a higher one may be the true one. Only the nearest neighbours are listed, so longer bonds may be left out.", "The remaining notes are on the crystal's structure and ground state.", "An estimate puts this formula's other structure higher. It rests on a stored DFT result in our DFT code's r²SCAN+rVV10, shifted by a fit to the scale of our DFT code's r²SCAN. Only the shift depends on a structure that a learned potential relaxed."]}, "run_times": {"this_property": ["Our DFT code, r²SCAN single point (12 atoms, 75 k-points): 6 s on 4 vCPUs (AMD EPYC).", "Our DFT code, HSE06 single point with band energies (12 atoms, 32 k-points, bands at 1 k-point): 16 s on 16 vCPUs (AMD EPYC).", "Our DFT code, r²SCAN single point with band energies (12 atoms, 128 k-points, bands at 4 k-points): 9 s on 4 vCPUs (AMD EPYC).", "Our DFT code, r²SCAN DFPT Γ-point phonons, permittivity and Born charges with their ground state (12 atoms, 75 k-points, further k-points of its own for the field's response): 15 s on 16 vCPUs (AMD EPYC).", "pydefect, finite-size charge corrections, 12 runs: 2 to 3 s each on 4 vCPUs (AMD EPYC), summing to 28 s.", "Our DFT code, r²SCAN relaxation of a supercell's atoms, to compare its spins, 2 runs (60 atoms, 1 k-point): 2.5 min (4 steps) and 11 min (spin-polarised, 8 steps) on 4 vCPUs (Intel Xeon).", "Our DFT code, HSE06 single point of a supercell, to compare its spins, 2 runs (60 atoms, 1 k-point): 5.4 min and 6.5 min (spin-polarised) on 4 vCPUs (Intel Xeon).", "Its runs, timed or not, include those on the perfect crystal, and the semilocal search for the defect's structures."]}}